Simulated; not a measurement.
{"formula": "Sb2O3", "space_group": "Pccn", "property": "shifts of the vibrations at Γ with pressure", "method": {"name": "harmonic modes at Γ, from force constants by perturbation theory in r²SCAN, in cells with 2% less and more volume, with the shape and atoms relaxed", "program": "The DFT code, with our own scripts for the modes and their slopes", "known_error": "In our tests on 14 insulators without moments, half of 62 measured slopes, all under 10 cm⁻¹ per GPa, were met within 0.4, and nine in ten within 1.1."}, "notes": ["A Grüneisen parameter is −d ln ν/d ln V, and a slope is that times the frequency over the bulk modulus, both at zero pressure and 0 K.", "Under 50 cm⁻¹ neither a Grüneisen parameter nor a slope counts as a value, since a small error in the forces can change them much.", "In our tests, two codes' Grüneisen parameters differed by up to 0.15 for lines above 170 cm⁻¹, and mostly by up to 0.4 for those from 90 to 150, and none under 90 was compared. For a line near 90 cm⁻¹ that pressure softens fast, they were −5.9 and −4.4.", "Polar modes are taken at their transverse frequencies.", "The values leave out spin–orbit coupling.", "The remaining notes are on the crystal's structure and ground state.", "The gap in r²SCAN is typically 20 to 30% too narrow, by our tests."], "caution": "Some of these results are doubtful; see the notes after them.", "structure": {"cell": {"a": 5.029, "b": 12.519, "c": 5.438}, "sites": [["Sb", "8e", 0.0465, 0.1274, 0.1786], ["O", "4c", 0.25, 0.25, 0.5247], ["O", "8e", 0.152, 0.0592, 0.8567]], "relaxed_in": "r²SCAN", "starting_structure": "a measured one from the Crystallography Open Database"}, "values": {"highest_mode_slope_cm-1_per_GPa": -6.5, "highest_mode_gruneisen_parameter": -0.2, "least_gruneisen_parameter_of_modes_from_50_cm-1": -1.2, "modes": [{"frequency_cm-1": 9, "symmetry": "B2u", "allowed_in": "infrared", "gruneisen_parameter": null, "slope_cm-1_per_GPa": null, "kinetic_energy_and_motion": "Sb 79%, O 21%"}, {"frequency_cm-1": 22, "symmetry": "B2g", "allowed_in": "Raman", "gruneisen_parameter": null, "slope_cm-1_per_GPa": null, "kinetic_energy_and_motion": "Sb 90%"}, {"frequency_cm-1": 45, "symmetry": "Au", "allowed_in": "neither Raman nor infrared", "gruneisen_parameter": null, "slope_cm-1_per_GPa": null, "kinetic_energy_and_motion": "Sb 78%, O 22%"}, {"frequency_cm-1": 54, "symmetry": "B3u", "allowed_in": "infrared", "gruneisen_parameter": -0.9, "slope_cm-1_per_GPa": -2.3, "kinetic_energy_and_motion": "Sb 94%"}, {"frequency_cm-1": 70, "symmetry": "Ag", "allowed_in": "Raman", "gruneisen_parameter": 1.5, "slope_cm-1_per_GPa": 4.8, "kinetic_energy_and_motion": "Sb 83%, O 17%"}, {"frequency_cm-1": 74, "symmetry": "B3g", "allowed_in": "Raman", "gruneisen_parameter": 2.6, "slope_cm-1_per_GPa": 8.8, "kinetic_energy_and_motion": "Sb 81%, O 19%"}, {"frequency_cm-1": 96, "symmetry": "B2u", "allowed_in": "infrared", "gruneisen_parameter": -0.3, "slope_cm-1_per_GPa": -1.3, "kinetic_energy_and_motion": "O 51%, Sb 49%"}, {"frequency_cm-1": 100, "symmetry": "B3g", "allowed_in": "Raman", "gruneisen_parameter": 1.3, "slope_cm-1_per_GPa": 6.1, "kinetic_energy_and_motion": "Sb 84%, O 16%"}, {"frequency_cm-1": 103, "symmetry": "B2g", "allowed_in": "Raman", "gruneisen_parameter": -0.1, "slope_cm-1_per_GPa": -0.5, "kinetic_energy_and_motion": "Sb 72%, O 28%"}, {"frequency_cm-1": 104, "symmetry": "B1g", "allowed_in": "Raman", "gruneisen_parameter": 2.1, "slope_cm-1_per_GPa": 10.0, "kinetic_energy_and_motion": "Sb 83%, O 17%"}, {"frequency_cm-1": 116, "symmetry": "Au", "allowed_in": "neither Raman nor infrared", "gruneisen_parameter": -1.2, "slope_cm-1_per_GPa": -6.7, "kinetic_energy_and_motion": "Sb 98%"}, {"frequency_cm-1": 122, "symmetry": "B3u", "allowed_in": "infrared", "gruneisen_parameter": 0.0, "slope_cm-1_per_GPa": -0.1, "kinetic_energy_and_motion": "O 81%, Sb 19%"}, {"frequency_cm-1": 130, "symmetry": "B3g", "allowed_in": "Raman", "gruneisen_parameter": 1.0, "slope_cm-1_per_GPa": 5.9, "kinetic_energy_and_motion": "O 81%, Sb 19%"}, {"frequency_cm-1": 139, "symmetry": "B1u", "allowed_in": "infrared", "gruneisen_parameter": 0.4, "slope_cm-1_per_GPa": 2.8, "kinetic_energy_and_motion": "Sb 80%, O 20%"}, {"frequency_cm-1": 144, "symmetry": "Ag", "allowed_in": "Raman", "gruneisen_parameter": 0.0, "slope_cm-1_per_GPa": 0.3, "kinetic_energy_and_motion": "O 59%, Sb 41%"}, {"frequency_cm-1": 145, "symmetry": "B2g", "allowed_in": "Raman", "gruneisen_parameter": 1.0, "slope_cm-1_per_GPa": 6.5, "kinetic_energy_and_motion": "O 52%, Sb 48%"}, {"frequency_cm-1": 147, "symmetry": "B3g", "allowed_in": "Raman", "gruneisen_parameter": 0.2, "slope_cm-1_per_GPa": 1.1, "kinetic_energy_and_motion": "Sb 57%, O 43%"}, {"frequency_cm-1": 148, "symmetry": "B1g", "allowed_in": "Raman", "gruneisen_parameter": -0.2, "slope_cm-1_per_GPa": -1.7, "kinetic_energy_and_motion": "Sb 99%"}, {"frequency_cm-1": 179, "symmetry": "B1u", "allowed_in": "infrared", "gruneisen_parameter": 0.8, "slope_cm-1_per_GPa": 6.6, "kinetic_energy_and_motion": "Sb 58%, O 42%"}, {"frequency_cm-1": 183, "symmetry": "Ag", "allowed_in": "Raman", "gruneisen_parameter": 0.81, "slope_cm-1_per_GPa": 6.9, "kinetic_energy_and_motion": "Sb 80%, O 20%"}, {"frequency_cm-1": 184, "symmetry": "B2u", "allowed_in": "infrared", "gruneisen_parameter": 0.84, "slope_cm-1_per_GPa": 7.2, "kinetic_energy_and_motion": "O 68%, Sb 32%"}, {"frequency_cm-1": 193, "symmetry": "B1g", "allowed_in": "Raman", "gruneisen_parameter": 0.41, "slope_cm-1_per_GPa": 3.6, "kinetic_energy_and_motion": "Sb 79%, O 21%"}, {"frequency_cm-1": 202, "symmetry": "Au", "allowed_in": "neither Raman nor infrared", "gruneisen_parameter": 0.52, "slope_cm-1_per_GPa": 4.9, "kinetic_energy_and_motion": "Sb 81%, O 19%"}, {"frequency_cm-1": 207, "symmetry": "B3u", "allowed_in": "infrared", "gruneisen_parameter": 0.29, "slope_cm-1_per_GPa": 2.8, "kinetic_energy_and_motion": "Sb 71%, O 29%"}, {"frequency_cm-1": 213, "symmetry": "Ag", "allowed_in": "Raman", "gruneisen_parameter": 0.6, "slope_cm-1_per_GPa": 5.9, "kinetic_energy_and_motion": "O 52%, Sb 48%"}, {"frequency_cm-1": 224, "symmetry": "B2g", "allowed_in": "Raman", "gruneisen_parameter": 0.55, "slope_cm-1_per_GPa": 5.7, "kinetic_energy_and_motion": "Sb 65%, O 35%"}, {"frequency_cm-1": 236, "symmetry": "B1u", "allowed_in": "infrared", "gruneisen_parameter": 0.65, "slope_cm-1_per_GPa": 7.0, "kinetic_energy_and_motion": "O 78%, Sb 22%"}, {"frequency_cm-1": 259, "symmetry": "B3g", "allowed_in": "Raman", "gruneisen_parameter": 0.23, "slope_cm-1_per_GPa": 2.8, "kinetic_energy_and_motion": "O 62%, Sb 38%"}, {"frequency_cm-1": 269, "symmetry": "B2u", "allowed_in": "infrared", "gruneisen_parameter": 0.29, "slope_cm-1_per_GPa": 3.6, "kinetic_energy_and_motion": "O 71%, Sb 29%"}, {"frequency_cm-1": 270, "symmetry": "Au", "allowed_in": "neither Raman nor infrared", "gruneisen_parameter": 0.09, "slope_cm-1_per_GPa": 1.2, "kinetic_energy_and_motion": "O 77%, Sb 23%"}, {"frequency_cm-1": 279, "symmetry": "B1g", "allowed_in": "Raman", "gruneisen_parameter": 0.18, "slope_cm-1_per_GPa": 2.3, "kinetic_energy_and_motion": "O 78%, Sb 22%"}, {"frequency_cm-1": 292, "symmetry": "B2g", "allowed_in": "Raman", "gruneisen_parameter": 0.08, "slope_cm-1_per_GPa": 1.1, "kinetic_energy_and_motion": "O 89%"}, {"frequency_cm-1": 294, "symmetry": "B3u", "allowed_in": "infrared", "gruneisen_parameter": 0.12, "slope_cm-1_per_GPa": 1.6, "kinetic_energy_and_motion": "O 88%"}, {"frequency_cm-1": 302, "symmetry": "Ag", "allowed_in": "Raman", "gruneisen_parameter": 0.04, "slope_cm-1_per_GPa": 0.6, "kinetic_energy_and_motion": "O 66%, Sb 34%"}, {"frequency_cm-1": 324, "symmetry": "B1u", "allowed_in": "infrared", "gruneisen_parameter": 0.14, "slope_cm-1_per_GPa": 2.1, "kinetic_energy_and_motion": "O 60%, Sb 40%"}, {"frequency_cm-1": 389, "symmetry": "B2u", "allowed_in": "infrared", "gruneisen_parameter": -0.37, "slope_cm-1_per_GPa": -6.6, "kinetic_energy_and_motion": "O 81%, Sb 19%; stretches Sb–O"}, {"frequency_cm-1": 429, "symmetry": "B3u", "allowed_in": "infrared", "gruneisen_parameter": -0.09, "slope_cm-1_per_GPa": -1.9, "kinetic_energy_and_motion": "O 90%; stretches Sb–O"}, {"frequency_cm-1": 442, "symmetry": "B1g", "allowed_in": "Raman", "gruneisen_parameter": 0.18, "slope_cm-1_per_GPa": 3.6, "kinetic_energy_and_motion": "O 89%"}, {"frequency_cm-1": 467, "symmetry": "Au", "allowed_in": "neither Raman nor infrared", "gruneisen_parameter": 0.35, "slope_cm-1_per_GPa": 7.5, "kinetic_energy_and_motion": "O 88%; stretches Sb–O"}, {"frequency_cm-1": 489, "symmetry": "B2g", "allowed_in": "Raman", "gruneisen_parameter": 0.09, "slope_cm-1_per_GPa": 2.0, "kinetic_energy_and_motion": "O 94%; stretches Sb–O"}, {"frequency_cm-1": 493, "symmetry": "B3g", "allowed_in": "Raman", "gruneisen_parameter": 0.15, "slope_cm-1_per_GPa": 3.4, "kinetic_energy_and_motion": "O 90%; stretches Sb–O"}, {"frequency_cm-1": 497, "symmetry": "Au", "allowed_in": "neither Raman nor infrared", "gruneisen_parameter": 0.35, "slope_cm-1_per_GPa": 8.1, "kinetic_energy_and_motion": "O 99%"}, {"frequency_cm-1": 504, "symmetry": "Ag", "allowed_in": "Raman", "gruneisen_parameter": 0.21, "slope_cm-1_per_GPa": 4.8, "kinetic_energy_and_motion": "O 90%; stretches Sb–O"}, {"frequency_cm-1": 528, "symmetry": "B1g", "allowed_in": "Raman", "gruneisen_parameter": 0.35, "slope_cm-1_per_GPa": 8.6, "kinetic_energy_and_motion": "O 99%; stretches Sb–O"}, {"frequency_cm-1": 531, "symmetry": "B2u", "allowed_in": "infrared", "gruneisen_parameter": 0.03, "slope_cm-1_per_GPa": 0.8, "kinetic_energy_and_motion": "O 93%; stretches Sb–O"}, {"frequency_cm-1": 531, "symmetry": "B1u", "allowed_in": "infrared", "gruneisen_parameter": 0.01, "slope_cm-1_per_GPa": 0.2, "kinetic_energy_and_motion": "O 93%; stretches Sb–O"}, {"frequency_cm-1": 572, "symmetry": "B1u", "allowed_in": "infrared", "gruneisen_parameter": 0.52, "slope_cm-1_per_GPa": 13.8, "kinetic_energy_and_motion": "O 89%; stretches Sb–O"}, {"frequency_cm-1": 576, "symmetry": "B3u", "allowed_in": "infrared", "gruneisen_parameter": -0.01, "slope_cm-1_per_GPa": -0.2, "kinetic_energy_and_motion": "O 95%; stretches Sb–O"}, {"frequency_cm-1": 588, "symmetry": "Ag", "allowed_in": "Raman", "gruneisen_parameter": 0.43, "slope_cm-1_per_GPa": 11.6, "kinetic_energy_and_motion": "O 95%; stretches Sb–O"}, {"frequency_cm-1": 588, "symmetry": "B3g", "allowed_in": "Raman", "gruneisen_parameter": 0.41, "slope_cm-1_per_GPa": 11.2, "kinetic_energy_and_motion": "O 95%; stretches Sb–O"}, {"frequency_cm-1": 603, "symmetry": "B2g", "allowed_in": "Raman", "gruneisen_parameter": 0.12, "slope_cm-1_per_GPa": 3.3, "kinetic_energy_and_motion": "O 98%; stretches Sb–O"}, {"frequency_cm-1": 627, "symmetry": "Au", "allowed_in": "neither Raman nor infrared", "gruneisen_parameter": -0.13, "slope_cm-1_per_GPa": -3.7, "kinetic_energy_and_motion": "O 93%; stretches Sb–O"}, {"frequency_cm-1": 666, "symmetry": "B3u", "allowed_in": "infrared", "gruneisen_parameter": -0.16, "slope_cm-1_per_GPa": -4.8, "kinetic_energy_and_motion": "O 95%; stretches Sb–O"}, {"frequency_cm-1": 670, "symmetry": "B1g", "allowed_in": "Raman", "gruneisen_parameter": 0.18, "slope_cm-1_per_GPa": 5.7, "kinetic_energy_and_motion": "O 95%; stretches Sb–O"}, {"frequency_cm-1": 677, "symmetry": "B2g", "allowed_in": "Raman", "gruneisen_parameter": -0.04, "slope_cm-1_per_GPa": -1.3, "kinetic_energy_and_motion": "O 94%; stretches Sb–O"}, {"frequency_cm-1": 679, "symmetry": "B2u", "allowed_in": "infrared", "gruneisen_parameter": 0.0, "slope_cm-1_per_GPa": -0.1, "kinetic_energy_and_motion": "O 97%; stretches Sb–O"}, {"frequency_cm-1": 715, "symmetry": "B3g", "allowed_in": "Raman", "gruneisen_parameter": -0.2, "slope_cm-1_per_GPa": -6.5, "kinetic_energy_and_motion": "O 95%; stretches Sb–O"}], "bulk_modulus_GPa": 22, "percent_change_of_axes_for_1_percent_of_volume": {"a": 0.63, "b": 0.23, "c": 0.14}}, "measured": ["The measured highest Raman-active phonon that isn't an LO mode is 683 cm⁻¹, by Raman scattering (Sans et al., 2021).", "A measured frequency includes anharmonicity, which a harmonic one leaves out, and a mode that the measurement doesn't see can lie higher.", "Measured: bulk modulus 27 GPa (powder, high-pressure X-ray diffraction)."], "ground_state": {"method": "r²SCAN", "program": "dft", "energy_above_hull_meV_per_atom": 0, "magnetic_order": "none"}, "notes_on_the_results": {"notes": ["The lowest frequency is too near zero to tell whether the crystal would distort, since for such a vibration a real one under 20 cm⁻¹ can't be told from an imaginary one.", "In its harmonic spectrum, by frozen waves, a mode at Γ or on the zone's boundary is too soft, beside the calculation's noise, to be sure of its frequency or that it's real.", "The remaining notes are on the crystal's structure and ground state.", "The crystal's relaxation moved far from the starting structure."]}, "run_times": {"this_property": ["r²SCAN relaxation in a fixed cell, 6 runs (20 atoms, 120 k-points): from 9 s (1 step) to 23 s (5 steps) on 16 vCPUs (AMD EPYC), summing to 1.7 min.", "r²SCAN DFPT Γ-point phonons with their ground state, 3 runs (20 atoms, 48 k-points): 48 to 62 s each on 16 vCPUs (AMD EPYC), summing to 2.6 min.", "Together these used 70 vCPU-minutes."]}}